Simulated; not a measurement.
{"formula": "MoMn4Ir", "space_group": "F-43m", "property": "electric field gradients and quadrupole couplings", "method": {"name": "r²SCAN", "program": "dft", "known_error": "In our tests on 74 crystals, none a known magnet or with a U, 83 quadrupole couplings lay typically 10% from the measured ones, but small ones can be far off, and in four salts with nearly degenerate d orbitals Fe's Mössbauer splittings were mostly 1.6 to 3 times too large."}, "notes": ["The gradients are for atoms at rest. Vzz is the tensor's principal value of largest size. A coupling is the size of eQVzz/h, for the isotope's tabulated quadrupole moment Q (Stone, IAEA, INDC(NDS)-0833, 2021).", "Spin–orbit coupling is left out, which can move the gradients at and beside Ir. In our tests it moved some heavy elements' by next to nothing, and Bi's in Bi₂Se₃ by over half.", "The gradients are those of the magnetic state, whose order, uneven filling of the orbitals or slight distortion can give a site a gradient or an asymmetry that the structure's symmetry forbids. Where it makes a site's atoms differ, the largest is given. An NQR line leaves out the hyperfine field of that order, which would split it.", "The remaining notes are on the crystal's structure and ground state.", "r²SCAN can give a metal moments that are too large, or that the real one lacks, and can choose the wrong order."], "caution": "Some of these results are doubtful; see the notes after them.", "structure": {"cell": {"a": 6.738}, "sites": [["Mo", "4a", 0, 0, 0], ["Mn", "16e", 0.6244, 0.6244, 0.6244], ["Ir", "4c", 0.25, 0.25, 0.25]], "relaxed_in": "r²SCAN", "starting_structure": "a calculated one from the Alexandria database"}, "values": {"sites": {"Mo": {"Vzz_1e21_V_per_m2": -5.69, "asymmetry": 0.0, "isotope": "95Mo", "quadrupole_coupling_size_MHz": 3.02, "highest_NQR_line_MHz": 0.907}, "Mn": {"Vzz_1e21_V_per_m2": -3.76, "asymmetry": 0.03, "Vzz_axis": "along ⟨110⟩ (towards a neighbouring Mn)", "isotope": "55Mn", "quadrupole_coupling_size_MHz": 30.0, "highest_NQR_line_MHz": 9.01}, "Ir": {"Vzz_1e21_V_per_m2": null}}}, "ground_state": {"method": "r²SCAN", "program": "dft", "energy_above_hull_meV_per_atom": 284, "magnetic_order": "antiferromagnetic"}, "notes_on_the_results": {"notes": ["In 10²¹ V/m², Vzz comes out as −1.34 (asymmetry 0.00) at Ir. That isn't given as a value, since this run lacks the harder PAW data that we use for that element.", "Among the atoms of Mn, Vzz lies along 4 different directions.", "By Löwdin's projections, Mn's d orbitals hold 5.81 electrons, and dxy + dx²−y² − (dxz + dyz)/2 − dz² is −0.18, with z along the axis of Vzz. These counts move charge from anions to cations, so they compare only between sites with like neighbours, and to about 0.03 electron. A positive imbalance makes Vzz more positive, but uneven p orbitals, which aren't counted, often outweigh it.", "At Mo, a coarser mesh of k-points may change the gradient by up to a quarter, or by 0.04 × 10²¹ V/m² where it is small.", "The remaining notes are on the crystal's structure and ground state.", "In its magnetic order, a distortion strains the crystal by up to 1.2% and shifts atoms by up to 0.01 Å, which is averaged out in the structure that is given."]}, "run_times": {"this_property": ["r²SCAN single point with electric field gradients, 2 runs (6 atoms, spin-polarised): 79 s (2,400 k-points) and 91 s (17×17×17 k-mesh) on 16 vCPUs.", "r²SCAN single point (6 atoms, 12×12×12 k-mesh, spin-polarised): 35 s on 16 vCPUs (AMD EPYC).", "Together these used 55 vCPU-minutes."]}}